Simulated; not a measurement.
{"formula": "Bi2MnF12", "space_group": "P1", "property": "band gap", "method": {"name": "HSE06, without phonons or spin–orbit coupling, but for the values that name the coupling", "program": "dft", "known_error": "In our tests on 44 magnetic insulators of 3d metals, HSE06 missed the measured gap, mostly an edge of absorption, by 0.7 eV on average, and was usually too wide."}, "notes": ["The least direct gap is taken within one spin.", "HSE06's band edges were sought on its k-mesh, at points where the ground state's bands lie at or near their edges, and where its own levels pointed to a narrower gap. So a place that symmetry doesn't fix is usually taken from those bands, and is only rough.", "Excitations within a partly filled d shell can absorb light far below this gap.", "That is with the moments along c, and is only an estimate, since a magnet's band edges may be other states in the two methods.", "Coordinates of k are in the reciprocal axes of the conventional cell.", "The remaining notes are on the crystal's structure and ground state.", "r²SCAN+U can choose the wrong magnetic order, or give one to a crystal that really has none."], "caution": "The crystal's structure or ground state is in some doubt; see the notes after the results.", "values": {"band_gap_eV": 2.89, "gap_type": "indirect", "valence_top_at": "zone-boundary point k = (0, 0.5, 0)", "conduction_bottom_at": "near k = (−0.36, 0.07, 0.12)", "least_direct_gap_eV": 2.98, "least_direct_gap_at": "near k = (−0.36, 0.07, 0.12)", "band_gap_with_spin_orbit_eV": 2.92, "sizes_of_the_largest_moments_within_atomic_spheres_μB": {"Mn": 2.47}}, "structure": {"cell": {"a": 5.171, "b": 5.176, "c": 8.285, "alpha": 101.7, "beta": 97.57, "gamma": 108.77}, "sites": [["Bi", "1a", 0, 0, 0], ["Bi", "1a", 0.3809, -0.0401, 0.6522], ["Mn", "1a", 0.7003, 0.5283, 0.3178], ["F", "1a", 0.0134, 0.7588, 0.7196], ["F", "1a", 0.0876, 0.6926, 0.4176], ["F", "1a", 0.1988, 0.7416, 0.0536], ["F", "1a", 0.2312, 0.2201, 0.5634], ["F", "1a", 0.3335, 0.3553, 0.2193], ["F", "1a", 0.3668, 0.208, 0.8892], ["F", "1a", 0.5128, 0.7297, 0.7919], ["F", "1a", 0.6026, 0.7725, 0.4848], ["F", "1a", 0.6736, 0.2853, 0.4384], ["F", "1a", 0.754, 0.796, 0.1992], ["F", "1a", 0.7855, 0.313, 0.1558], ["F", "1a", 0.7799, 0.2187, 0.7466]], "relaxed_in": "r²SCAN+U (U = 1.7 eV on Mn)", "starting_structure": "a calculated one from the Open Quantum Materials Database"}, "ground_state": {"method": "r²SCAN+U", "program": "dft", "energy_above_hull_meV_per_atom": 28, "band_gap_eV": 1.92, "band_gap_with_spin_orbit_eV": 1.94, "magnetic_order": "ferromagnetic", "kind_of_order_is_decided_in_this_method": false}, "notes_on_the_results": {"notes": ["Both edges belong to the majority spin.", "The gap with spin–orbit coupling is HSE06's, plus the 0.03 eV that the coupling adds to the gap in r²SCAN+U on this structure.", "The remaining notes are on the crystal's structure and ground state.", "The crystal's relaxation moved far from the starting structure.", "Learned potentials relaxed some other structures of this formula and put them higher, and DFT didn't calculate them, so one may still be lower.", "The magnetic order is undecided, since the lowest states are too close to rank with confidence.", "The gap depends on the order: in r²SCAN+U and on the same k-points, another state, with opposed spins and no net moment, has a gap that is 0.05 eV wider."]}, "run_times": {"this_property": ["HSE06 single point with band energies (15 atoms, 48 k-points, bands at 8 k-points, spin-polarised): 65 s on 16 vCPUs (AMD EPYC)."]}}